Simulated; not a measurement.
{"case": "Te in place of Ge or Si at the interface of Ge on Si₀.₂₅Ge₀.₇₅(001)", "method": "The results below are calculated by density functional theory, and not measured. Each follows the name of its functional. The learned potential PET-MAD relaxed 184 starting structures. From its lowest, undistorted sites and displacements of the best, r²SCAN in our DFT code (PAW, 500 eV, Gaussian smearing of 0.1 eV) relaxed 27 to 0.02 eV/Å on a shifted 3×3 k-mesh, and gave the listed sites' values on 7×7. The cell keeps the clean superlattice's size. HSE06, also in our DFT code, ran on the whole cell at r²SCAN's structures. Its value is its difference from r²SCAN on 2×2, added to r²SCAN's. Taking that on 2×2 with another shift instead moves the energies and shifts that are given by up to 0.02 eV. Band edges are the bulk crystal's in the same functional, placed in the cell by the potential at its atoms. For the lower density, only each region's lowest site, and any undistorted rival of a distorted one, were relaxed again by r²SCAN in a wider cell, with spin where they had it and values on 4×4. The meshes leave a change of under about 0.03 eV between the densities unresolved. A site has spin only where a moment is given. Nothing has spin–orbit coupling.", "check_against_measurements": "Eight partition energies, of B, P and As between Si or Ge and SiGe and of Be and Zn at junctions on GaAs and InP, were compared with values worked out from measured concentrations, after scaling to the measured alloy where that differed. r²SCAN had the preferred side right in all eight and missed them by 0.05 eV (root mean square), and HSE06 by 0.07 eV, against 0.12 eV for guessing no preference. Arsenic was tested only against Ge, and the values on Si are means over two ordered alloys, of which that with 25% Ge gave P no preference. No measurement tested the segregation energies to the interface itself, the shifts, the offsets, any interstitial, any other dopant or host, or any other sort of junction.", "numerical_checks": "In 13 cases at such junctions, r²SCAN single points in VASP came within 0.02 eV of our DFT code's for one segregation energy each and any shift, and a finer k-mesh moved those by up to 0.02 eV. A longer search found no lower site for that energy. In eight more, with Li, Na, Cu, Br, Tl, Pb, Sc and Cd, r²SCAN in VASP came within 0.03 eV.", "limits": "This is one ordered interface at 0 K, with one dopant atom in each cell. It has no steps, dislocations, vacancies, clusters or second phases, which can dominate a real sample, and nothing tests whether so much of the dopant would dissolve.", "interface": "Calculated figures here are r²SCAN's, unless another method is named. The cell is a coherent (001) superlattice of 28 Å of Si₀.₂₅Ge₀.₇₅ and 29 Å of Ge, in the diamond structure, at r²SCAN's lattice constant of Si₀.₂₅Ge₀.₇₅ (a = 5.610 Å). The Ge is compressed by 1.2% in the plane. The Si₀.₂₅Ge₀.₇₅ is an ordered stand-in for the random alloy, in which every atom has one Si and three Ge neighbours. Its planes come in pairs, alternately of pure Ge and half Si, and it ends at both faces in one plane of pure Ge. The atoms and the period were relaxed in r²SCAN from the ideal lattice's sites. No intermixed or stepped interface was tried, and there are no dislocations.", "definitions": "The segregation energy is that of the cell with Te on the lowest site found at the interface, less that with it on the lowest found in one side's interior, both in place of Ge or Si. It is negative where the dopant prefers the interface, which reaches from about 3.7 Å under the boundary to 2.9 Å over it. The boundary is the height at which Si₀.₂₅Ge₀.₇₅, below, meets Ge. The energies in sites count from that lowest site at the interface. Every cell is neutral and has one dopant, so in an interior too the dopants form a sheet. Its carriers can pass to the other side, 1 to 2 nm away, so that reference isn't a bulk crystal's at a set Fermi level. The shift is the rise that the dopant gives to the bands of Ge against those of Si₀.₂₅Ge₀.₇₅, from the electrostatic potential at each side's deep atoms, followed along its slope to the boundary. Only one of the cell's two interfaces is doped. An offset is the edge of Ge less that of Si₀.₂₅Ge₀.₇₅. Te was also tried as an interstitial, with DFT only where the potential put that near the lowest. Sites that replace different atoms are compared at the chemical potentials that the crystals SiGe₃ and Ge set.", "warnings": ["The alloy is one ordered arrangement. In r²SCAN two such alloys on Si departed from a steady trend with Ge by about 0.1 eV in the conduction offset and 0.06 eV in donors' energies, so smaller values needn't have a random alloy's sign.", "Some of these results are doubtful; see the notes after them."], "dopant_density_in_1e14_per_cm2": 1.59, "segregation_energy_eV": {"from the interior of Si₀.₂₅Ge₀.₇₅": {"r2SCAN": -0.03, "HSE06": -0.03}, "from the interior of Ge": {"r2SCAN": -0.05, "HSE06": -0.04}}, "band_offset_shift_eV": {"r2SCAN": null, "HSE06": null}, "lowest_site_at_the_interface": {"relaxed_in": "r2SCAN", "place": "the first atomic layer of Si₀.₂₅Ge₀.₇₅", "sort": "in place of Ge", "height_over_the_boundary_A": -0.7, "neighbours": "1 Si at 2.52 Å and 1 Ge at 2.61 Å", "replaces_atom": 77, "an_atom_beside_it_bonds_to_one_beside_its_copy_in_the_next_cell": true, "largest_move_of_another_atom_A": 0.8}, "partition_energy_eV": {"inside Ge less inside Si₀.₂₅Ge₀.₇₅": {"r2SCAN": 0.02, "HSE06": 0.02}}, "band_offsets_eV": {"r2SCAN": {"clean": {"valence": 0.2, "conduction": 0.07}}, "HSE06": {"clean": {"valence": 0.21, "conduction": 0.06}}}, "at_a_lower_density_in_r2SCAN": {"dopant_density_in_1e14_per_cm2": 0.79, "segregation_energy_eV": {"from the interior of Si₀.₂₅Ge₀.₇₅": 0.05, "from the interior of Ge": 0.0}, "band_offset_shift_eV": null, "neighbours_at_the_interface": "1 Si at 2.69 Å and 3 Ge at 2.74 to 2.75 Å"}, "sites": [{"relaxed_in": "r2SCAN", "place": "the interior of Si₀.₂₅Ge₀.₇₅", "sort": "in place of Ge", "height_over_the_boundary_A": -16.1, "neighbours": "2 Ge at 2.60 Å", "replaces_atom": 33, "an_atom_beside_it_bonds_to_one_beside_its_copy_in_the_next_cell": true, "largest_move_of_another_atom_A": 0.9, "counts_as_the_interface": false, "energy_eV": {"r2SCAN": 0.03, "HSE06": 0.03}}, {"relaxed_in": "r2SCAN", "place": "the interior of Si₀.₂₅Ge₀.₇₅", "sort": "in place of Si", "height_over_the_boundary_A": -14.7, "neighbours": "2 Ge at 2.60 Å", "replaces_atom": 37, "an_atom_beside_it_bonds_to_one_beside_its_copy_in_the_next_cell": true, "largest_move_of_another_atom_A": 0.9, "counts_as_the_interface": false, "energy_eV": {"r2SCAN": 0.04}}, {"relaxed_in": "r2SCAN", "place": "the sixth atomic layer of Si₀.₂₅Ge₀.₇₅", "sort": "in place of Si", "height_over_the_boundary_A": -7.7, "neighbours": "2 Ge at 2.60 Å", "replaces_atom": 57, "an_atom_beside_it_bonds_to_one_beside_its_copy_in_the_next_cell": true, "largest_move_of_another_atom_A": 0.9, "counts_as_the_interface": false, "energy_eV": {"r2SCAN": 0.04}}, {"relaxed_in": "r2SCAN", "place": "the third atomic layer of Si₀.₂₅Ge₀.₇₅", "sort": "in place of Si", "height_over_the_boundary_A": -3.5, "neighbours": "1 Si at 2.52 Å and 1 Ge at 2.61 Å", "replaces_atom": 69, "an_atom_beside_it_bonds_to_one_beside_its_copy_in_the_next_cell": true, "largest_move_of_another_atom_A": 0.8, "counts_as_the_interface": true, "energy_eV": {"r2SCAN": 0.0, "HSE06": -0.01}, "band_offset_shift_eV": {"r2SCAN": null, "HSE06": null}}, {"relaxed_in": "r2SCAN", "place": "the third atomic layer of Si₀.₂₅Ge₀.₇₅", "sort": "in place of Ge", "height_over_the_boundary_A": -3.4, "neighbours": "2 Ge at 2.61 Å", "replaces_atom": 71, "an_atom_beside_it_bonds_to_one_beside_its_copy_in_the_next_cell": true, "largest_move_of_another_atom_A": 0.9, "counts_as_the_interface": true, "energy_eV": {"r2SCAN": 0.02}, "band_offset_shift_eV": {"r2SCAN": null}}, {"relaxed_in": "r2SCAN", "place": "the first atomic layer of Si₀.₂₅Ge₀.₇₅", "sort": "in place of Ge", "height_over_the_boundary_A": -0.7, "neighbours": "1 Si at 2.52 Å and 1 Ge at 2.61 Å", "replaces_atom": 77, "an_atom_beside_it_bonds_to_one_beside_its_copy_in_the_next_cell": true, "largest_move_of_another_atom_A": 0.8, "counts_as_the_interface": true, "energy_eV": {"r2SCAN": 0.0, "HSE06": 0.0}, "band_offset_shift_eV": {"r2SCAN": null, "HSE06": null}}, {"relaxed_in": "r2SCAN", "place": "the first atomic layer of Ge", "sort": "in place of Ge", "height_over_the_boundary_A": 0.7, "neighbours": "2 Ge at 2.59 to 2.60 Å", "replaces_atom": 81, "an_atom_beside_it_bonds_to_one_beside_its_copy_in_the_next_cell": true, "largest_move_of_another_atom_A": 0.8, "counts_as_the_interface": true, "energy_eV": {"r2SCAN": 0.03}, "band_offset_shift_eV": {"r2SCAN": null}}, {"relaxed_in": "r2SCAN", "place": "the second atomic layer of Ge", "sort": "in place of Ge", "height_over_the_boundary_A": 2.1, "neighbours": "4 Ge at 2.73 to 2.77 Å", "replaces_atom": 85, "counts_as_the_interface": true, "energy_eV": {"r2SCAN": 0.33}, "band_offset_shift_eV": {"r2SCAN": null}}, {"relaxed_in": "r2SCAN", "place": "the interior of Ge", "sort": "in place of Ge", "height_over_the_boundary_A": 13.6, "neighbours": "4 Ge at 2.74 to 2.76 Å", "replaces_atom": 117, "counts_as_the_interface": false, "energy_eV": {"r2SCAN": 0.34}}, {"relaxed_in": "r2SCAN", "place": "the interior of Ge", "sort": "in place of Ge", "height_over_the_boundary_A": 13.6, "neighbours": "2 Ge at 2.59 Å", "replaces_atom": 117, "an_atom_beside_it_bonds_to_one_beside_its_copy_in_the_next_cell": true, "largest_move_of_another_atom_A": 0.8, "counts_as_the_interface": false, "energy_eV": {"r2SCAN": 0.05, "HSE06": 0.04}}], "change_in_an_electrons_potential_energy": {"about": "In r²SCAN, with the dopant on that lowest site: the median over the other atoms in slices of 4 Å, against the deep atoms of Si₀.₂₅Ge₀.₇₅.", "height_over_the_boundary_A": [-26, -22, -18, -14, -11, -6, -2, 2, 6, 10, 14, 18, 22, 26], "eV": [0.04, 0.03, 0.01, 0.0, -0.01, -0.02, -0.04, 0.1, 0.11, 0.1, 0.09, 0.08, 0.07, 0.05]}, "why_null": ["For r²SCAN's shift, HSE06's shift and a shift in sites: a site's form may exist only in a dense sheet, and no wider cell bore it out.", "For the lower density's shift and a shift in sites: the doped cell has a partly filled band or bent bands, so that the shift depends on where it's read."], "structures": {"about": "Cartesian positions in Å, both relaxed in r²SCAN. The doped one has the lowest site at the interface, and began from PET-MAD's relaxed structure. Atoms count from 1.", "cell": [[7.9337, 0.0, 0.0], [0.0, 7.9337, 0.0], [0.0, 0.0, 56.6369]], "boundary_z": 28.04, "clean": ["Ge 3.970 2.015 0.713", "Ge 0.004 5.982 0.713", "Ge 3.971 5.920 0.713", "Ge 0.004 1.953 0.713", "Si 0.030 0.001 2.122", "Si 3.997 3.967 2.122", "Ge 3.938 0.001 2.108", "Ge -0.028 3.967 2.108", "Si 1.968 0.000 3.495", "Si 5.935 3.967 3.495", "Ge 5.970 0.001 3.479", "Ge 2.004 3.967 3.479", "Ge 1.986 1.965 4.889", "Ge 5.952 5.932 4.889", "Ge 1.985 5.969 4.889", "Ge 5.952 2.003 4.889", "Ge 3.969 2.007 6.322", "Ge 0.002 5.974 6.322", "Ge 3.969 5.927 6.322", "Ge 0.002 1.960 6.322", "Si 0.023 0.000 7.724", "Si 3.990 3.967 7.724", "Ge 3.944 0.000 7.723", "Ge -0.023 3.967 7.723", "Si 1.964 0.000 9.097", "Si 5.931 3.967 9.097", "Ge 5.973 0.000 9.094", "Ge 2.006 3.967 9.094", "Ge 1.984 1.962 10.497", "Ge 5.951 5.929 10.497", "Ge 1.984 5.972 10.497", "Ge 5.950 2.005 10.497", "Ge 3.967 2.005 11.931", "Ge 0.001 5.972 11.931", "Ge 3.967 5.928 11.930", "Ge 0.000 1.961 11.930", "Si 0.020 0.000 13.332", "Si 3.988 3.967 13.331", "Ge 3.945 0.000 13.333", "Ge -0.022 3.967 13.333", "Si 1.962 0.000 14.704", "Si 5.929 3.967 14.705", "Ge 5.972 -0.001 14.704", "Ge 2.006 3.966 14.704", "Ge 1.983 1.961 16.106", "Ge 5.949 5.928 16.106", "Ge 1.982 5.972 16.105", "Ge 5.949 2.005 16.106", "Ge 3.966 2.004 17.539", "Ge -0.001 5.971 17.539", "Ge 3.966 5.928 17.539", "Ge -0.001 1.961 17.539", "Si 0.019 0.000 18.939", "Si 3.986 3.966 18.939", "Ge 3.944 -0.001 18.942", "Ge -0.023 3.966 18.942", "Si 1.960 -0.001 20.312", "Si 5.927 3.966 20.312", "Ge 5.972 -0.001 20.313", "Ge 2.005 3.966 20.313", "Ge 1.981 1.960 21.714", "Ge 5.948 5.926 21.714", "Ge 1.981 5.973 21.714", "Ge 5.948 2.006 21.714", "Ge 3.964 2.002 23.147", "Ge -0.003 5.969 23.147", "Ge 3.964 5.931 23.147", "Ge -0.003 1.964 23.147", "Si 0.015 0.000 24.541", "Si 3.982 3.966 24.541", "Ge 3.946 -0.001 24.557", "Ge -0.021 3.966 24.557", "Si 1.952 -0.001 25.914", "Si 5.919 3.966 25.914", "Ge 5.978 -0.001 25.928", "Ge 2.011 3.966 25.929", "Ge 1.978 1.952 27.324", "Ge 5.945 5.919 27.324", "Ge 1.978 5.980 27.323", "Ge 5.945 2.013 27.323", "Ge 3.962 1.975 28.755", "Ge -0.005 5.942 28.755", "Ge 3.962 5.959 28.755", "Ge -0.005 1.992 28.755", "Ge -0.013 0.000 30.176", "Ge 3.954 3.967 30.176", "Ge 3.972 0.000 30.192", "Ge 0.005 3.967 30.192", "Ge 1.976 0.000 31.605", "Ge 5.943 3.967 31.606", "Ge 5.951 0.000 31.622", "Ge 1.984 3.967 31.621", "Ge 1.980 1.980 33.043", "Ge 5.947 5.946 33.044", "Ge 1.980 5.954 33.043", "Ge 5.947 1.987 33.043", "Ge 3.964 1.982 34.473", "Ge -0.003 5.949 34.473", "Ge 3.964 5.952 34.473", "Ge -0.003 1.985 34.473", "Ge -0.004 0.001 35.902", "Ge 3.963 3.967 35.901", "Ge 3.966 0.000 35.904", "Ge -0.001 3.967 35.904", "Ge 1.981 0.000 37.332", "Ge 5.948 3.967 37.331", "Ge 5.949 0.000 37.334", "Ge 1.982 3.967 37.334", "Ge 1.982 1.983 38.762", "Ge 5.948 5.950 38.762", "Ge 1.981 5.951 38.762", "Ge 5.948 1.984 38.762", "Ge 3.965 1.984 40.192", "Ge -0.002 5.950 40.192", "Ge 3.965 5.951 40.192", "Ge -0.002 1.984 40.192", "Ge -0.001 0.000 41.621", "Ge 3.966 3.967 41.622", "Ge 3.966 0.000 41.622", "Ge -0.001 3.967 41.622", "Ge 1.983 0.001 43.051", "Ge 5.950 3.967 43.052", "Ge 5.950 0.001 43.051", "Ge 1.983 3.968 43.051", "Ge 1.983 1.985 44.481", "Ge 5.950 5.951 44.481", "Ge 1.983 5.951 44.481", "Ge 5.950 1.984 44.481", "Ge 3.966 1.984 45.911", "Ge 0.000 5.951 45.911", "Ge 3.966 5.950 45.911", "Ge 0.000 1.983 45.911", "Ge 0.001 0.000 47.342", "Ge 3.968 3.967 47.342", "Ge 3.966 0.001 47.340", "Ge 0.000 3.967 47.340", "Ge 1.985 0.001 48.772", "Ge 5.952 3.968 48.772", "Ge 5.949 0.001 48.769", "Ge 1.983 3.968 48.769", "Ge 1.984 1.986 50.200", "Ge 5.951 5.953 50.200", "Ge 1.985 5.950 50.200", "Ge 5.951 1.983 50.200", "Ge 3.968 1.988 51.630", "Ge 0.001 5.955 51.630", "Ge 3.968 5.947 51.630", "Ge 0.001 1.980 51.630", "Ge 0.006 0.001 53.068", "Ge 3.972 3.967 53.068", "Ge 3.965 0.000 53.051", "Ge -0.002 3.968 53.052", "Ge 1.995 0.001 54.497", "Ge 5.961 3.967 54.498", "Ge 5.944 0.001 54.481", "Ge 1.976 3.968 54.481", "Ge 1.987 1.993 55.918", "Ge 5.954 5.960 55.918", "Ge 1.987 5.942 55.918", "Ge 5.954 1.975 55.918"], "doped": ["Ge 3.971 2.011 0.681", "Ge 0.004 5.978 0.681", "Ge 3.971 5.916 0.681", "Ge 0.004 1.950 0.681", "Si 0.031 -0.004 2.085", "Si 3.998 3.963 2.085", "Ge 3.939 -0.004 2.070", "Ge -0.028 3.963 2.070", "Si 1.968 -0.004 3.451", "Si 5.935 3.963 3.451", "Ge 5.971 -0.004 3.435", "Ge 2.004 3.963 3.435", "Ge 1.985 1.960 4.839", "Ge 5.952 5.927 4.839", "Ge 1.985 5.964 4.839", "Ge 5.952 1.997 4.839", "Ge 3.969 2.001 6.266", "Ge 0.002 5.968 6.266", "Ge 3.969 5.921 6.266", "Ge 0.002 1.954 6.266", "Si 0.023 -0.006 7.662", "Si 3.990 3.960 7.662", "Ge 3.944 -0.006 7.661", "Ge -0.022 3.960 7.661", "Si 1.964 -0.006 9.029", "Si 5.931 3.959 9.029", "Ge 5.972 -0.006 9.026", "Ge 2.005 3.959 9.026", "Ge 1.984 1.955 10.424", "Ge 5.950 5.922 10.422", "Ge 1.984 5.965 10.422", "Ge 5.950 1.998 10.424", "Ge 3.967 1.998 11.852", "Ge 0.000 5.964 11.848", "Ge 3.967 5.920 11.848", "Ge 0.000 1.953 11.852", "Si 0.020 -0.010 13.245", "Si 3.987 3.960 13.245", "Ge 3.944 -0.010 13.245", "Ge -0.023 3.960 13.246", "Si 1.962 -0.012 14.611", "Si 5.929 3.960 14.612", "Ge 5.971 -0.012 14.611", "Ge 2.005 3.960 14.611", "Ge 1.982 1.951 16.001", "Ge 5.949 5.919 16.013", "Ge 1.982 5.963 16.011", "Ge 5.949 1.996 16.002", "Ge 3.965 1.995 17.426", "Ge -0.001 5.961 17.441", "Ge 3.965 5.919 17.441", "Ge -0.001 1.950 17.426", "Si 0.019 -0.004 18.829", "Si 3.984 3.949 18.827", "Ge 3.943 -0.003 18.831", "Ge -0.023 3.948 18.829", "Si 1.960 0.000 20.196", "Si 5.927 3.944 20.191", "Ge 5.971 -0.002 20.195", "Ge 2.004 3.945 20.196", "Ge 1.981 1.950 21.613", "Ge 5.948 5.912 21.565", "Ge 1.981 5.962 21.569", "Ge 5.947 1.995 21.609", "Ge 3.966 1.986 23.047", "Ge -0.005 5.961 22.987", "Ge 3.966 5.916 22.987", "Ge -0.004 1.953 23.046", "Si -0.001 -0.038 24.405", "Si 4.002 3.979 24.405", "Ge 3.961 -0.045 24.420", "Ge -0.043 3.984 24.419", "Si 1.953 -0.079 25.735", "Si 5.917 4.007 25.797", "Ge 5.978 -0.044 25.811", "Ge 2.008 4.044 25.747", "Te 1.981 1.921 27.273", "Ge 5.946 5.920 27.277", "Ge 1.978 5.981 27.279", "Ge 5.944 2.016 27.098", "Ge 4.692 2.003 29.182", "Ge -0.007 5.949 28.727", "Ge 3.965 5.973 28.727", "Ge -0.727 2.008 29.178", "Ge -0.043 -0.054 30.242", "Ge 3.990 4.054 30.252", "Ge 4.000 -0.048 30.256", "Ge -0.025 4.047 30.265", "Ge 1.976 0.009 31.625", "Ge 5.946 4.091 31.732", "Ge 5.950 -0.089 31.738", "Ge 1.986 3.982 31.645", "Ge 1.982 1.991 33.069", "Ge 5.949 5.966 33.251", "Ge 1.982 5.968 33.083", "Ge 5.949 2.001 33.040", "Ge 3.974 1.994 34.494", "Ge 0.039 5.965 34.574", "Ge 3.925 5.966 34.574", "Ge -0.010 1.998 34.494", "Ge 0.013 0.034 35.957", "Ge 3.950 3.959 35.955", "Ge 3.952 0.033 35.959", "Ge 0.015 3.960 35.957", "Ge 1.983 0.035 37.395", "Ge 5.949 3.974 37.365", "Ge 5.950 0.017 37.369", "Ge 1.983 3.956 37.395", "Ge 1.984 1.995 38.836", "Ge 5.950 5.961 38.789", "Ge 1.983 5.962 38.794", "Ge 5.950 1.996 38.801", "Ge 3.976 1.993 40.239", "Ge -0.001 5.959 40.219", "Ge 3.968 5.960 40.219", "Ge -0.009 1.993 40.239", "Ge -0.003 0.004 41.653", "Ge 3.971 3.981 41.653", "Ge 3.971 0.004 41.652", "Ge -0.003 3.981 41.653", "Ge 1.984 0.005 43.073", "Ge 5.951 3.979 43.081", "Ge 5.951 0.002 43.080", "Ge 1.984 3.975 43.074", "Ge 1.985 1.990 44.497", "Ge 5.951 5.957 44.508", "Ge 1.985 5.956 44.500", "Ge 5.951 1.989 44.499", "Ge 3.968 1.988 45.923", "Ge 0.003 5.955 45.927", "Ge 3.966 5.954 45.927", "Ge 0.002 1.987 45.923", "Ge 0.003 0.005 47.350", "Ge 3.968 3.970 47.350", "Ge 3.967 0.005 47.348", "Ge 0.002 3.970 47.348", "Ge 1.987 0.003 48.775", "Ge 5.954 3.968 48.774", "Ge 5.951 0.003 48.771", "Ge 1.984 3.968 48.772", "Ge 1.986 1.987 50.199", "Ge 5.952 5.953 50.196", "Ge 1.986 5.950 50.197", "Ge 5.952 1.983 50.197", "Ge 3.970 1.988 51.622", "Ge 0.002 5.954 51.621", "Ge 3.969 5.946 51.621", "Ge 0.002 1.979 51.622", "Ge 0.006 -0.001 53.054", "Ge 3.974 3.967 53.054", "Ge 3.966 -0.001 53.037", "Ge -0.002 3.967 53.037", "Ge 1.995 -0.002 54.477", "Ge 5.962 3.966 54.478", "Ge 5.944 -0.002 54.461", "Ge 1.977 3.965 54.460", "Ge 1.987 1.991 55.892", "Ge 5.954 5.957 55.892", "Ge 1.987 5.939 55.892", "Ge 5.954 1.973 55.892"]}, "notes_on_the_results": {"warnings": ["Inside Ge, the lowest site is a distorted one only at the higher density, and the lower density's values take an undistorted one.", "On one or more of the main sites, an atom beside Te bonds to one beside its copy in the next cell. A lone dopant may not be able to take that form, so any values at the lower density are the better guide."]}, "run_times": ["r²SCAN relaxation in our DFT code, 36 runs (160 atoms): 164 to 1,183 s each on 16 vCPUs (AMD EPYC).", "search of the dopant's sites with the learned potential PET-MAD (160 atoms): 324 s on 16 vCPUs (Intel Xeon).", "r²SCAN single point in our DFT code, 12 runs (2 to 160 atoms): 6 to 105 s each on 16 vCPUs (AMD EPYC).", "r²SCAN single point in our DFT code, 21 runs (160 atoms): 196 to 397 s each on 32 vCPUs (AMD EPYC, Intel Xeon).", "HSE06 single point in our DFT code, 10 runs (160 atoms): 149 to 237 s each on 32 vCPUs (AMD EPYC).", "HSE06 single point in our DFT code, 2 runs (2 to 8 atoms): 11 to 18 s each on 16 vCPUs (AMD EPYC).", "r²SCAN relaxation in our DFT code, 6 runs (320 atoms): 189 to 1,280 s each on 32 vCPUs (AMD EPYC).", "r²SCAN single point in our DFT code, 6 runs (320 atoms): 336 to 873 s each on 60 vCPUs (AMD EPYC, Intel Xeon).", "r²SCAN band edges of a bulk crystal in our DFT code, 4 runs (2 to 8 atoms): 4 to 10 s each on 16 vCPUs (AMD EPYC).", "HSE06 band edges of a bulk crystal in our DFT code, 2 runs (2 to 8 atoms): 7 to 23 s each on 16 vCPUs (AMD EPYC)."]}